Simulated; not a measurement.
{"formula": "SrPd2Sn", "space_group": "R-3m", "property": "optical response and colour of a metal", "method": {"name": "r²SCAN", "program": "dft", "known_error": "In our tests on 21 metals, its reflectance near 633 nm missed the measured one by 4 percentage points in the median, but by 19 to 28 in copper, TiN and AuAl₂, and in an earlier test by 38 in VN."}, "notes": ["The spectrum is that of independent particles, without local fields or spin–orbit coupling. The free electrons' damping isn't calculated, but taken as 0.1 eV. The transitions between bands are smeared by 0.1 eV, and their lifetimes, which would smooth peaks and dips, are left out.", "A reflectance is a flat surface's at normal incidence, and the colour is that of its mirror reflection in daylight. They and ε are means over polarisations. The film is free-standing and has that mean ε, and the sunlight is AM1.5G. The sphere is far smaller than the wavelength, and a value for a range is a mean over photon energy.", "The lowest plasmon is taken as the first energy at which ε₁ rises through zero with an ε₂ under 2, or under 5 if that zero is sharp. The strongest peak of energy loss can lie far higher. Over 8 eV ε₁ often grazes zero, so the plasmon can be many eV wide, and another zero could have counted. Its energy hasn't been tested against measurement."], "caution": "The crystal's structure or ground state is in some doubt; see the notes after the results.", "structure": {"cell": {"a": 4.605, "c": 15.717}, "sites": [["Sr", "3a", 0, 0, 0], ["Pd", "6c", 0, 0, 0.1972], ["Sn", "3b", 0, 0, 0.5]], "relaxed_in": "r²SCAN", "starting_structure": "a calculated one from the Alexandria database"}, "values": {"unscreened_plasma_energy_of_free_electrons_eV": 6.16, "least_unscreened_plasma_energy_over_polarisations_eV": 2.91, "polarisation_of_plasmon_and_onset": "across c", "lowest_plasmon_eV": 10.15, "interband_onset_eV": null, "reflectance_percent": {"450 nm": 40, "550 nm": 48, "633 nm": 54, "650 nm": 58}, "permittivity_at_633_nm": {"ε1": -3.7, "ε2": 5.9}, "interband_ε2": {"0.5 eV": 4.1, "0.75 eV": 3.2, "1 eV": 2.5, "1.25 eV": 2.7, "1.5 eV": 12, "2 eV": 5.6, "3 eV": 5.2, "5 eV": 4.9}, "plasmonic_quality_−ε1/ε2_at_633_nm": 0.62, "colour_CIELAB": {"L*": 75, "a*": -1, "b*": 10, "C*": 10}, "sunlight_absorbed_by_an_opaque_piece_percent": 38, "daylight_through_a_10_nm_film_percent": 54, "width_of_hyperbolic_range_eV": 0.53, "absorption_of_a_small_sphere_in_water_um2_per_um3": {"400 to 700 nm": 37, "700 to 1350 nm": 3.8}, "mean_interband_ε2_from_800_to_2500_nm": 4.5}, "ground_state": {"method": "r²SCAN", "program": "dft", "energy_above_hull_meV_per_atom": 11, "magnetic_order": "none"}, "notes_on_the_results": {"notes": ["The free electrons' plasma energy is 6.16 eV (7.3 across c and 2.9 along c). The plasmon is given for light polarised across c, where the crystal conducts best. That polarisation's ε₁ first rises through zero at 3.03 eV, but with an ε₂ of 4.7 that is too damped to count as a plasmon. With such a loss a zero counts only if its width is under a fifth of its energy, and this one's width is 2.58 eV. The lowest zero that is sharp, or has little loss, is the plasmon at 10.15 eV. By axis, the lowest plasmons are: none under 8 eV (a zero at 3.03 eV is too damped) across c and 0.79 eV along c.", "Up to 8 eV, the mean ε₂ of the transitions between bands has local peaks of 12 at 1.5 eV and 6.2 at 4.5 eV. For light polarised across c, the ε₂ of the transitions between bands is already over 1 at 0.3 eV, the lowest energy that is looked at, so no onset is given. A clear window, in which it stays under 1 just above the plasmon, is looked for only where the plasmon lies under 5 eV.", "At 633 nm, by axis, ε is −6.2 + 5.2i across c and 1.4 + 7.4i along c. Depending on the polarisation, it reflects 65% across c and 34% along c, a contrast of 31 points.", "Between 0.5 and 5 eV, a small sphere of it in water absorbs with its most prominent peak at 2.68 eV, where its cross-section for each volume is 53 μm² per μm³ and ε is −2.6 + 4.0i for the polarisation that absorbs most. By 5 eV that cross-section has risen further, to 84. The sphere's plasmon needs ε₁ near −3.5 and a small ε₂.", "From 0.86 eV to 1.39 eV the crystal is hyperbolic: ε₁ is negative for one polarisation and positive for another, and in both larger in size than ε₂. The loss matters least at 1.06 eV, where ε is −42 + 7.5i across c and 9.2 + 1.6i along c. Its lower end is set by the positive ε₁, and just beyond it ε is 2.3 + 2.3i along c. Its upper end is set by the positive ε₁, and just beyond it ε is 24 + 24i along c.", "The remaining notes are on the crystal's structure and ground state.", "The crystal lies 11 meV per atom above another structure of this formula, one from Alexandria in space group Pnma."]}, "run_times": {"this_property": ["r²SCAN single point with independent-particle optics (4 atoms, 675 k-points, 74 bands, k·p interpolation between the k-points): 26 s on 4 vCPUs (AMD EPYC)."]}}